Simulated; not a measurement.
{"formula": "CrB4", "space_group": "Pnnm", "property": "barrier to an atom's migration", "of": {"atom": "B", "mechanism": "vacancy", "path": "the easiest"}, "method": {"name": "r²SCAN in a supercell, on paths from nudged elastic bands in the learned potential PET-OMat", "program": "The DFT code, with UPET 0.3.1 and ASE 3.30 for the paths", "known_error": "For vacancies in eight pure metals in our tests, plain r²SCAN missed measured barriers by 0.12 eV on average."}, "notes": ["The barrier is the least energy, above the lowest form of one isolated vacancy, at which the hops that were found join into an endless path. The energy to make the vacancy, its binding to other defects, and zero-point motion are left out.", "The potential's own figures and the size corrections come from structures that the learned potential PET-OMat relaxed and DFT didn't. The potential was trained on PBE.", "Each energy has its own size correction, for the strain between the defect and its periodic copies, which the potential finds in a cell of 320 atoms.", "Within one search, any second potential only recalculates the energies, with no atom moved, and its figures aren't given here.", "An element's sites are numbered in the order in which the structure lists them.", "The search follows a limited number of forms and hops, and can miss a lower path.", "Fixed settings of the search for hops, unless a run says otherwise: BFGS relaxes the defect's forms to 0.015 eV/Å or for 150 steps, whichever comes first. Each hop is first relaxed halfway along, in up to 5 of the roomiest ways past the atoms in between. Only hops that may bear on a barrier, and a few more, get a band, by one of those ways. Another way gets one only if its middle lies below that band's top, so a lower way can be missed. A band starts with 5 to 9 images between its ends, and has springs of 1 eV/Å² and the improved tangent. FIRE moves it to 0.3 eV/Å or for 25 steps, and then, with its top image climbing and looser limits for the others, to 0.04 eV/Å or for 80 steps. A band that passes a resting place is split there. A top image that hasn't settled is then moved on its own, by BFGS. A hop is given up if its ends relax to other places, if over 0.12 eV/Å is left on its top image, or if an atom jumps over 2.2 Å between images. In a larger cell BFGS relaxes each form and saddle to 0.01 eV/Å or for 110 steps, with a saddle kept from moving along its band. Any band still running 120 minutes into the search is stopped, and so is any relaxation at 180 minutes.", "Fixed settings of DFT's correction of a hop: it takes up to 10 quasi-Newton steps, which start from the potential's force constants and move no atom over 0.2 Å. They end once the next is predicted to change the energy by under 0.02 eV, or 0.06 after the last that is allowed, and that change is added. A saddle whose first forces reach 0.15 eV/Å (rms) is also tested by a step off it, if any step is left."], "values": {"barrier_eV": 1.28, "path_crosses_the_crystal": "in the ac plane", "hops_calculated_in_DFT": [{"between": "B2 and B1", "length_Å": 1.83, "saddle_above_the_lowest_form_eV": 1.28}], "neighbours_of_the_moving_atom": {"at_the_limiting_saddle": "2 Cr at 2.00 Å and 6 B at 2.11 to 2.29 Å", "nearest_other_atom_there": "B at 2.70 Å", "nearest_Cr_there_had_they_not_moved": "1.94 Å", "nearest_Cr_when_it_is_on_its_lattice_site": "3 at 2.15 to 2.25 Å"}, "size_correction_in_the_barrier_eV": 0.0, "by_the_learned_potential_alone": {"barrier_eV": 1.31, "energies_along_the_limiting_hop_without_size_correction_eV": [0.0, 0.27, 0.91, 1.31, 1.19, 0.94, 0.8], "limiting_hop_bows_by_Å": 0.0}}, "structure": {"cell": {"a": 4.705, "b": 5.445, "c": 2.846}, "sites": [["Cr", "2a", 0, 0, 0], ["B", "4g", 0.1632, 0.3684, 0], ["B", "4g", 0.2257, 0.6804, 0]], "relaxed_in": "r²SCAN", "starting_structure": "a calculated one from the Materials Project"}, "ground_state": {"method": "r²SCAN", "program": "dft", "energy_above_hull_meV_per_atom": 0, "magnetic_order": "none"}, "notes_on_the_results": {"notes": ["The supercell has 80 atoms and repeats every 9.2 Å, with the crystal's lattice held. The vacancy is neutral, since the crystal is a metal. PET-MAD was tried first, but didn't reach the saddle of a hop that might decide the barrier.", "As the potential relaxes it, without DFT, the vacancy is lowest at B2. It is 0.81 eV higher at B1.", "The path that was followed crosses the crystal along c. With other hops, which only the potential followed here and puts no higher than the limiting one, a path crosses the crystal in the ac plane.", "On the potential's vacancy and saddle, r²SCAN found forces of 0.11 eV/Å (rms). Relaxing them in r²SCAN moved atoms by up to 0.04 Å. That took 1 step for the vacancy and 1 step for the saddle.", "Of 4 candidate hops, the potential has a finished band for 3. With no correction for the cell's size, it has the limiting hop's top at 1.31 eV. The lowest hops that this calculation left to the potential are one from B2 to B1, of 1.85 Å in the ab plane, with its top at 1.28 eV; one from B2 to B1, of 1.72 Å in the ab plane, at 1.31 eV. Those with no finished band include one from B1 to B1, of 2.10 Å in the ab plane, whose roughly relaxed middle lies at 3.17 eV.", "No barrier is given for all three directions, since one candidate hop's saddle wasn't reached or wasn't sought, and the learned potential's rough energy halfway along it leaves open that this hop gives a lower path."]}, "run_times": {"this_property": ["The learned potential PET-MAD, relaxations and nudged elastic bands for a vacancy's hops, then single points of the smaller cell in PET-OMat (79 atoms, at least 6 paths, minima and saddles relaxed again with 319 atoms): 13 min on 16 vCPUs (Intel Xeon).", "The learned potential PET-OMat, relaxations and nudged elastic bands for a vacancy's hops, then single points of the smaller cell in PET-MAD (79 atoms, at least 3 paths, minima and saddles relaxed again with 319 atoms): 2.8 min on 16 vCPUs (Intel Xeon).", "The learned potential PET-OMat, finite-difference Hessian to precondition DFT's steps, 2 runs (79 atoms): 58 to 60 s each on 4 vCPUs (AMD EPYC).", "r²SCAN single point, 4 runs (79 atoms, 96 k-points): 72 s to 1.8 min each on 16 vCPUs (AMD EPYC), summing to 5.7 min.", "Together these used 5.9 vCPU-hours."]}}